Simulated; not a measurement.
{"formula": "MnGe2F6", "space_group": "C2/c", "property": "relaxed structure and formation energy", "method": {"name": "r²SCAN+U+rVV10 (U = 1.7 eV on Mn)", "program": "dft", "known_error": "On oxides and halides with a U in our tests, it missed measured formation enthalpies by 0.03 eV per atom and volumes by 2% on average; but in 131 F-rich crystals, r²SCAN+rVV10, mostly without a U, made every volume smaller than the measured one, by 6% on average. Its competing phases and elements may have used any of our builds. Put on one zero, their energies agreed within 0.13 meV per atom in nine of ten, but about one magnetic run in fifty ended in another state."}, "notes": ["DFT took every step of the relaxation. No distortion of lower symmetry was looked for, except any that an order of spins or orbitals brings, so the crystal may be unstable against one.", "The hull is built from a list of measured and predicted phases of these elements, in the same method. Most of those were relaxed by a learned potential and then loosely by DFT, which in a few left the potential's cell as it was.", "The energies of the metals with a U, and of O₂, F₂ and Cl₂, each have a shift that is fitted to measured formation enthalpies.", "In our tests on fluorides of Cr and Co, the method favoured the metal's higher valence by about 0.2 eV per metal atom, which bears on the energy above the hull.", "A label such as F1 counts that element's sites, in the structure's order.", "The formation energy is relative to Mn's fitted energy, diamond Ge and F₂'s fitted energy.", "In our tests on five chlorides and bromides, the gap in r²SCAN with a U was up to 1.5 eV too narrow. We have tested no fluoride, whose gap may be several eV too narrow.", "r²SCAN+U+rVV10 can choose the wrong magnetic order, or give one to a crystal that really has none."], "caution": "Some of these results are doubtful; see the notes after them.", "structure": {"cell": {"a": 10.604, "b": 8.839, "c": 8.256, "beta": 133.3}, "sites": [["Mn", "4e", 0, -0.0613, 0.25], ["Ge", "8f", 0.1833, 0.4144, 0.2997], ["F", "8f", 0.1113, 0.1303, 0.6283], ["F", "8f", 0.1904, 0.1217, 0.3971], ["F", "8f", 0.2673, 0.3886, 0.9139]], "relaxed_in": "r²SCAN+U+rVV10 (U = 1.7 eV on Mn)", "before_relaxation": {"source": "a calculated one from the Alexandria database", "space_group": "C2/c", "cell": {"a": 10.033, "b": 12.373, "c": 7.35, "beta": 125.34}, "sites": [["Mn", "4e", 0, 0.02, 0.25], ["Ge", "8f", 0.202, 0.3859, 0.318], ["F", "8f", 0.0781, 0.0957, 0.6119], ["F", "8f", 0.1785, 0.1555, 0.3757], ["F", "8f", 0.2372, 0.4737, 0.9403]]}}, "values": {"formation_energy_eV_per_atom": -2.392, "energy_above_hull_meV_per_atom": 113, "band_gap_eV": 4.0, "gap_is_direct": false, "least_direct_gap_eV": 4.23, "density_g_per_cm3": 3.71, "volume_Å3_per_atom": 15.64, "magnetic_order": "antiferromagnetic", "kind_of_order_is_decided_in_this_method": true, "net_moment_μB_per_formula_unit": 0.0, "dimensions_of_bonding": 1, "is_polar": false, "nearest_neighbours_Å": {"Ge–F": 1.87, "Mn–F": 2.1}, "neighbours": {"Mn": "6 F (2 at 2.10, 2 at 2.14 and 2 at 2.19 Å) [distorted MnF₆ trigonal prism]", "Ge": "3 F (1 at 1.87 and 2 at 1.89 Å) [GeF₃ trigonal pyramid]", "F1": "1 Ge at 1.87 Å and 1 Mn at 2.10 Å (Ge–F–Mn 135°)", "F2": "1 Ge at 1.89 Å and 1 Mn at 2.19 Å (Ge–F–Mn 99°)", "F3": "1 Ge at 1.89 Å and 1 Mn at 2.14 Å (Ge–F–Mn 101°)"}, "shortest_distances_of_other_pairs_Å": {"Mn–Ge": 3.11, "Ge–Ge": 3.38}, "lowest_mixture_of_other_formulas": [{"formula": "MnGeF6", "space_group": "R-3", "share_of_atoms": 0.889, "formation_energy_eV_per_atom": -2.818, "structure_is_by_analogy": true}, {"formula": "Ge", "share_of_atoms": 0.111}], "energy_above_that_mixture_meV_per_atom": 113, "lower_form_from_a_second_start": {"space_group": "C2/c", "cell": {"a": 10.626, "b": 7.677, "c": 8.086, "beta": 111.36}, "sites": [["Mn", "4e", 0, -0.0272, 0.25], ["Ge", "8f", 0.2407, 0.4728, 0.3964], ["F", "8f", 0.1704, 0.1539, 0.7265], ["F", "8f", 0.1561, 0.1504, 0.3929], ["F", "8f", 0.3963, 0.3823, 0.9727]]}}, "notes_on_the_results": {"notes": ["The lowest orders that were compared lie within 1 meV per magnetic atom of each other, so in this method the crystal would order only below about 10 K, if at all, unless other pairs of spins couple more strongly.", "In a separate calculation of its elastic constants at 0 K, a strain lowered the structure's energy, so it came out mechanically unstable. These values are for it undistorted.", "The crystal's relaxation moved far from the starting structure.", "Through its 6 F, Mn shares edges with 2 Ge, and corners with 2 Ge. Through its 3 F, Ge shares an edge with 1 Mn, and a corner with 1 Mn.", "The strongest bonds, judged by their lengths, form chains, and the shortest contact between those is F–F at 2.59 Å.", "Started from a learned potential's guess instead, DFT relaxes the crystal into another form, with space group C2/c and 17.07 Å³ per atom, which is 22 meV per atom lower. That form is antiferromagnetic, with moments of up to 4.28 μB within atomic spheres.", "Neighbours in that form: Mn has 8 F (6 at 2.12 to 2.22 and 2 at 2.67 Å). Ge has 4 F (3 at 1.87 to 1.91 and 1 at 2.63 Å) [GeF₃ trigonal pyramid; 3 more F at 3.15 to 3.22 Å]. F1 has 1 Ge at 1.87 Å and 1 Mn at 2.12 Å (Ge–F–Mn 115°). F2 has 2 Ge at 1.91 and 2.63 Å and 1 Mn at 2.13 Å. F3 has 1 Ge at 1.90 Å and 2 Mn at 2.22 and 2.67 Å. The shortest Mn–Ge distance is 3.19 Å and Ge–Ge 3.78 Å.", "In that form the strongest bonds, judged by their lengths, form chains, and the shortest contact between those is F–F at 2.61 Å.", "The other values and the later notes are of the crystal, and not of that form.", "Another structure of this formula, one built by analogy with a form of MnGe₂O₆, in space group P2_1/c, lies 56 meV per atom below the crystal. That structure has a formation energy of −2.448 eV per atom and 15.4 Å³ per atom, and is listed with 18 atoms in its primitive cell. On its own mesh of k-points, that structure's gap is 4.3 eV in r²SCAN+U+rVV10 (a full calculation may find another magnetic order, and a gap that differs by about 1 eV).", "Occupations of the d shells' natural orbitals, out of 1 for each spin, with U = 1.7 eV on Mn: Mn, majority 1.00 × 3, 0.99 × 2 and minority 0.07, 0.05, 0.03, 0.02 × 2.", "The band gap is indirect, from Γ to the zone-boundary point k = (0, 1, 0). The least direct gap lies at a point near k = (0, 0.56, 0). Here k is in the reciprocal axes of the conventional cell."]}, "run_times": {"relaxation_and_ground_state": ["The learned potential PET-OMat, first guess at the structure, which DFT may not use (18 atoms): 14 s on 4 vCPUs (AMD EPYC).", "r²SCAN+U+rVV10 single point, 35 runs (spin-polarised): from 5 s (18 atoms, 48 k-points, light settings) to 38 s (36 atoms, 48 k-points, light settings) on 16 vCPUs (AMD EPYC), summing to 6.9 min.", "r²SCAN+U+rVV10 relaxation, 9 runs (18 atoms, spin-polarised): from 6 s (36 k-points, 2 steps) to 32 s (16 k-points, 14 steps) on 16 vCPUs (AMD EPYC), summing to 2.8 min.", "r²SCAN+U+rVV10 single point with band energies, 2 runs (18 atoms, 144 k-points, spin-polarised): 17 s (bands at 19 k-points) and 43 s (bands at 75 k-points) on 16 vCPUs (AMD EPYC).", "Together these used 2.9 vCPU-hours."]}}